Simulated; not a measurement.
{"formula": "Au2GaSn8", "space_group": "C2/m", "property": "electric field gradients and quadrupole couplings", "method": {"name": "r²SCAN", "program": "dft", "known_error": "These runs use's own PAW data, which differ from the ground state's."}, "notes": ["The gradients are for atoms at rest. Vzz is the tensor's principal value of largest size. A coupling is the size of eQVzz/h, for the isotope's tabulated quadrupole moment Q (Stone, IAEA, INDC(NDS)-0833, 2021). A site's number counts its element's sites in the structure's order.", "Spin–orbit coupling is left out, which can move the gradients at and beside Au and Sn. In our tests it moved some heavy elements' by next to nothing, and Bi's in Bi₂Se₃ by over half.", "The remaining notes are on the crystal's structure and ground state.", "r²SCAN puts grey tin, the reference for Sn, about 0.1 eV per atom too far below white tin, the metal (against the real difference in Mehl et al., arXiv:2010.07168). So a metal's formation energy can be about 0.1 eV too high for each Sn atom, as our fit to measured intermetallics also finds, with a wide scatter. That changes its energy above the hull only where elemental Sn is a competing phase."], "caution": "Some of these results are doubtful; see the notes after them.", "values": {"sites": {"Au": {"Vzz_1e21_V_per_m2": 6.84, "asymmetry": 0.98, "isotope": "197Au", "quadrupole_coupling_size_MHz": 90.4, "highest_NQR_line_MHz": 51.9}, "Ga": {"Vzz_1e21_V_per_m2": 7.61, "asymmetry": 0.5, "isotope": "69Ga", "quadrupole_coupling_size_MHz": 31.5, "highest_NQR_line_MHz": 16.4}, "Sn1": {"Vzz_1e21_V_per_m2": 2.16, "asymmetry": 0.93}, "Sn2": {"Vzz_1e21_V_per_m2": 5.28, "asymmetry": 0.93}, "Sn3": {"Vzz_1e21_V_per_m2": 2.58, "asymmetry": 0.08}, "Sn4": {"Vzz_1e21_V_per_m2": 7.29, "asymmetry": 0.15}}}, "structure": {"cell": {"a": 17.226, "b": 4.311, "c": 7.852, "beta": 80.41}, "sites": [["Au", "4i", 0.2868, 0, 0.2361], ["Ga", "2a", 0, 0, 0], ["Sn", "4i", 0.0693, 0, 0.3489], ["Sn", "4i", 0.1752, 0, 0.9888], ["Sn", "4i", 0.3074, 0, 0.5857], ["Sn", "4i", 0.4515, 0, 0.227]], "relaxed_in": "r²SCAN", "starting_structure": "a calculated one from the Alexandria database"}, "ground_state": {"method": "r²SCAN", "program": "dft", "energy_above_hull_meV_per_atom": 126, "magnetic_order": "none"}, "notes_on_the_results": {"notes": ["At Au, a coarser mesh of k-points changes the gradient by 7%.", "By Löwdin's projections in the DFT code, Au's d orbitals hold 9.59 electrons, and dxy + dx²−y² − (dxz + dyz)/2 − dz² is −0.02, with z along the axis of Vzz. These counts move charge from anions to cations, so they compare only between sites with like neighbours, and to about 0.03 electron. A positive imbalance makes Vzz more positive, but uneven p orbitals, which aren't counted, often outweigh it.", "The gradient at Au is less sure than the known error says. Those of linear gold(I) were 11 to 38% too small, and those of square-planar gold(III) up to 1.9 mm/s off, most of all where the measured one is near zero.", "At Ga, Sn1, Sn2, Sn3 and Sn4, a coarser mesh of k-points may change the gradient by up to a quarter, or by 0.04 × 10²¹ V/m² where it is small.", "Where the asymmetry is near 1, Vzz's sign and axis say little.", "The remaining notes are on the crystal's structure and ground state.", "The crystal's relaxation moved far from the starting structure."]}, "run_times": {"this_property": ["r²SCAN single point with electric field gradients (11 atoms, 756 k-points): 54 s on 16 vCPUs (Intel Xeon).", "r²SCAN single point with electric field gradients on a coarser k-mesh as a check (11 atoms, 360 k-points): 94 s on 4 vCPUs (Intel Xeon).", "r²SCAN single point (11 atoms, 360 k-points): 36 s on 16 vCPUs (Intel Xeon).", "Together these used 30 vCPU-minutes."]}}